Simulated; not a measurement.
{"formula": "Zn6Ga2Al", "space_group": "P-1", "property": "relaxed structure and formation energy", "method": {"name": "r²SCAN", "program": "dft", "known_error": "On alloys and other crystals with few anions or none in our tests, it missed measured formation enthalpies by 0.05 eV per atom and volumes by 1.5% on average. Its competing phases and elements may have used any of our builds. Put on one zero, their energies agreed within 0.13 meV per atom in nine of ten, but about one magnetic run in fifty ended in another state."}, "notes": ["The hull is built from a list of measured and predicted phases of these elements, in the same method. Most of those were relaxed by a learned potential and then loosely by DFT, which in a few left the potential's cell as it was.", "The states at the Fermi level are averaged over about 0.1 eV.", "A label such as Zn1 counts that element's sites, in the structure's order.", "The crystal's structure is within 0.1 Å of space group C2/m.", "The formation energy is relative to hcp Zn, α-Ga and fcc Al."], "values": {"formation_energy_eV_per_atom": 0.055, "energy_above_hull_meV_per_atom": 55, "cohesive_energy_eV_per_atom": 1.96, "band_gap_eV": 0.0, "states_at_fermi_level_per_eV_per_atom": 0.28, "unenhanced_sommerfeld_coefficient_mJ_per_K2_per_mol_of_atoms": 0.65, "density_g_per_cm3": 6.75, "volume_Å3_per_atom": 15.26, "magnetic_order": "none", "dimensions_of_bonding": 3, "is_polar": false, "nearest_neighbours_Å": {"Zn–Zn": 2.63, "Ga–Ga": 2.71, "Ga–Al": 2.74}, "neighbours": {"Zn1": "7 Zn at 2.63 to 2.85 Å, 4 Ga (1 at 2.71, 1 at 2.73 and 2 at 3.04 Å) and 1 Al at 2.75 Å [cuboctahedron]", "Zn2": "10 Zn at 2.64 to 2.85 Å and 2 Ga at 2.88 and 2.90 Å [cuboctahedron]", "Zn3": "9 Zn at 2.63 to 2.85 Å, 1 Ga at 2.72 Å and 2 Al at 2.91 and 2.92 Å [cuboctahedron]", "Ga": "3 Ga (1 at 2.71 and 2 at 2.85 Å), 7 Zn at 2.71 to 3.04 Å and 2 Al at 2.74 and 2.75 Å [cuboctahedron]", "Al": "4 Ga (2 at 2.74 and 2 at 2.75 Å), 6 Zn (2 at 2.75, 2 at 2.91 and 2 at 2.92 Å) and 2 Al at 2.85 Å [cuboctahedron]"}, "lowest_mixture_of_other_formulas": [{"formula": "Zn", "share_of_atoms": 0.667}, {"formula": "Ga", "share_of_atoms": 0.222}, {"formula": "Al", "share_of_atoms": 0.111}], "energy_above_that_mixture_meV_per_atom": 55}, "structure": {"cell": {"a": 2.85, "b": 6.379, "c": 7.684, "alpha": 89.23, "beta": 100.41, "gamma": 90.3}, "sites": [["Zn", "2i", 0.1188, 0.3225, 0.2377], ["Zn", "2i", 0.2243, 0.6659, 0.4504], ["Zn", "2i", 0.3326, 0.0065, 0.6628], ["Ga", "2i", 0.4436, 0.3419, 0.8823], ["Al", "1a", 0, 0, 0]], "relaxed_in": "r²SCAN", "before_relaxation": {"source": "a calculated one from the Alexandria database", "space_group": "P-1", "cell": {"a": 2.781, "b": 7.228, "c": 7.248, "alpha": 90.02, "beta": 95.81, "gamma": 94.01}, "sites": [["Zn", "2i", 0.1435, 0.3222, 0.2315], ["Zn", "2i", 0.2311, 0.6634, 0.448], ["Zn", "2i", 0.3319, 0.0014, 0.6627], ["Ga", "2i", 0.4538, 0.3363, 0.8878], ["Al", "1a", 0, 0, 0]]}}, "notes_on_the_results": {"notes": ["DFT reaches this structure both by itself and after a learned potential has taken the relaxation's first steps. No distortion of lower symmetry was looked for, except any that an order of spins or orbitals brings, so the crystal may be unstable against one.", "Another structure of this formula, one from Alexandria in space group P-1, lies 6 meV per atom above the crystal.", "No lower state came from starting with parallel spins."]}, "run_times": {"relaxation_and_ground_state": ["The learned potential PET-MAD, first guess at the structure, which DFT may not use (9 atoms): 16 s on 4 vCPUs (AMD EPYC).", "r²SCAN single point, 4 runs (9 atoms): from 17 s (72 k-points, spin-polarised) to 18 s (252 k-points, light settings) on 4 vCPUs (AMD EPYC), summing to 70 s.", "r²SCAN single point, 6 runs (9 atoms): from 9 s (252 k-points, spin-polarised, light settings) to 15 s (650 k-points) on 16 vCPUs (AMD EPYC), summing to 69 s.", "r²SCAN relaxation, 5 runs (9 atoms): from 11 s (108 k-points, 6 steps) to 81 s (648 k-points, 20 steps) on 16 vCPUs (AMD EPYC), summing to 3.6 min.", "r²SCAN single point with band energies (9 atoms, 336 k-points, bands at 847 k-points): 17 s on 16 vCPUs (AMD EPYC).", "Together these used 87 vCPU-minutes."]}}